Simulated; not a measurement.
{"formula": "Ca2FeO3Cl", "space_group": "P4/nmm", "property": "magnetocrystalline anisotropy and orbital moments", "method": {"name": "r²SCAN with spin–orbit coupling, in the projected form, by second variation", "program": "dft", "known_error": "On insulators with first-row d³ or high-spin d⁵ ions in our tests, it missed the measured anisotropy by up to 0.35 meV per magnetic atom. On eight of those in the DFT code, second variation missed by up to 0.13 meV, which was half of that crystal's measured value, and gave the wrong sign for one with a tiny anisotropy. r²SCAN has no unique form for spins that can tilt. On 60 random magnets with small cells, in the DFT code but with older PAW data and coarser k-meshes, the spin–orbit part in its multicollinear form, which we trust less, differed from the projected form's by a median of 21%, and had the other sign for 6. In the projected form, second variation came within 10% of self-consistent runs for 56 of the 58 of those that had both."}, "notes": ["In the calculated order, spins are opposed in all of the Fe–Fe pairs at 3.83 Å and in none at 5.42 Å. The real crystal's pattern can be another.", "The anisotropy is for 0 K, and includes the dipolar energy. We haven't tested the orbital moments against measurements.", "An element's sites are numbered as they come in the structure.", "The remaining notes are on the crystal's structure and ground state.", "In our tests on oxides, the gap in r²SCAN with a U missed measured ones by 0.5 eV on average, and was about as often too wide as too narrow.", "r²SCAN+U can choose the wrong magnetic order, or give one to a crystal that really has none."], "values": {"anisotropy_constant_MJ_per_m3": -0.23, "anisotropy_energy_meV_per_magnetic_atom": -0.15, "easy_plane_at_right_angles_to": "c", "direction_is_clear_of_the_known_error": false, "orbital_moments_μB": {"spins along c": {"Fe": 0.016, "O1": 0.0}, "spins along [110]": {"Fe": 0.017, "O1": 0.002}}}, "structure": {"origin_choice": 2, "cell": {"a": 3.831, "c": 13.763}, "sites": [["Ca", "2c", 0.25, 0.25, 0.0934], ["Ca", "2c", 0.25, 0.25, 0.3376], ["Fe", "2c", 0.25, 0.25, 0.7945], ["O", "2c", 0.25, 0.25, 0.932], ["O", "4f", 0.75, 0.25, 0.2302], ["Cl", "2c", 0.25, 0.25, 0.5791]], "relaxed_in": "r²SCAN+U (U = 2.5 eV on Fe)", "starting_structure": "a measured one from the Crystallography Open Database"}, "measured": ["The measured direction of the moments is in the basal plane, at 4 K, by neutron powder diffraction, on a polycrystal (May et al., Physical Review Materials, 2025).", "A measured direction is that of the real order, which may not be the calculated one, and can change with temperature."], "ground_state": {"method": "r²SCAN+U", "program": "dft", "energy_above_hull_meV_per_atom": 6, "magnetic_order": "antiferromagnetic"}, "notes_on_the_results": {"notes": ["Spin–orbit coupling is added to the collinear state by second variation. In r²SCAN the spin moments within atomic spheres are Fe ±3.62, O1 ±0.19 μB. This calculation leaves out the U, so its moments and gap differ from the ground state's. Without spin–orbit coupling, and on a rough k-mesh, the gap is about 2.0 eV.", "The spins come out lying in the plane at right angles to c. Along c they cost 0.147 meV per magnetic atom more, so K = −0.233 MJ/m³. In our tests on insulators semilocal functionals have missed by as much as this K, so which direction is easiest is in some doubt. The order has less symmetry than the crystal, and these directions are for one of its domains.", "In meV per magnetic atom, the energy along [110] less that along c is made of −0.192 from spin–orbit coupling in second variation and +0.045 from the dipolar fields between the atoms (without a sample's shape). Half the change in each element's spin–orbit energy is Ca +0.001, Fe −0.192, O −0.004, Cl +0.001. That splits what two elements cause together equally between them, and would add up to the first part if second order were exact.", "Orbital moments are means over a site's atoms, projected on orthogonalised (Löwdin) atomic orbitals, in second variation, and positive where parallel to the atom's spin.", "The dipolar part is summed over the spin density of the run without spin–orbit coupling. It leaves out each atom's field on itself, taking an atom to be all the points that lie nearest to it. With touching spheres as the atoms, it would be +0.057 meV per magnetic atom, in place of +0.045.", "In its projected form, r²SCAN sees the spin density only along the direction that is being tested, so a tilt of the spins away from that direction has no exchange field.", "The finest k-mesh has 288 points, with a smearing of 0.05 eV. The directions are compared by their free energies at that smearing. The PAW data and the cutoff, of 594 eV, are the defaults of the DFT code."]}, "run_times": {"this_property": ["r²SCAN single point (28 atoms, 36 k-points, spin-polarised): 30 s on 8 vCPUs (Intel Xeon).", "NumPy and SciPy, dipolar sum over the spin density: 23 s on 8 vCPUs (Intel Xeon).", "r²SCAN single point with force-theorem magnetic anisotropy, continued from the converged state, 2 runs (28 atoms, 36 k-points, spin-polarised): 3.2 min and 9.6 min (288-point k-mesh for the non-self-consistent bands) on 8 vCPUs (Intel Xeon).", "Together these used 1.8 vCPU-hours."]}}